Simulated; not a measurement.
{"formula": "Hf2Mn2In", "space_group": "Cmmm", "property": "magnetocrystalline anisotropy and orbital moments", "method": {"name": "r²SCAN with spin–orbit coupling, in the projected form, by second variation, summed by tetrahedra", "program": "dft", "known_error": "On 20 ferromagnetic metals in our tests, given their measured structures and orders, it had the measured easy direction for 16 and the anisotropy constant within a factor of two for 10, but another order can reverse its sign. r²SCAN has no unique form for spins that can tilt. On 60 random magnets with small cells, in the DFT code but with smearing, older PAW data and coarser k-meshes, the spin–orbit part in its multicollinear form, which we trust less, differed from the projected form's by a median of 21%, and had the other sign for 6. In the projected form, second variation came within 10% of self-consistent runs for 56 of the 58 of those that had both."}, "notes": ["These values belong to the calculated collinear order, which may well not be the real one, and another order would have others.", "With so heavy an element, second variation can be a third off a self-consistent result.", "The anisotropy is for 0 K, and includes the dipolar energy. We haven't tested the orbital moments against measurements.", "The remaining notes are on the crystal's structure and ground state.", "r²SCAN can give a metal moments that are too large, or that the real one lacks, and can choose the wrong order.", "r²SCAN's large moments on Mn made several metals' volumes over 5% too large in our tests."], "caution": "The crystal's structure or ground state is in some doubt; see the notes after the results.", "structure": {"cell": {"a": 4.398, "b": 13.776, "c": 3.134}, "sites": [["Hf", "4i", 0, 0.1305, 0], ["Mn", "4j", 0, 0.3016, 0.5], ["In", "2c", 0.5, 0, 0.5]], "relaxed_in": "r²SCAN", "starting_structure": "a calculated one from the Alexandria database"}, "values": {"anisotropy_constant_MJ_per_m3": 4.09, "anisotropy_energy_meV_per_magnetic_atom": 1.2, "easy_axis": "b", "hard_axis": "c", "direction_is_clear_of_the_k_point_error": true, "orbital_moments_μB": {"spins along b": {"Hf": -0.042, "Mn": -0.022}, "spins along a": {"Hf": -0.03, "Mn": -0.014}}}, "ground_state": {"method": "r²SCAN", "program": "dft", "energy_above_hull_meV_per_atom": 133, "magnetic_order": "antiferromagnetic"}, "notes_on_the_results": {"notes": ["In the calculated order, spins are parallel out to 5.40 Å, and opposed in all of the Mn–Mn pairs at 5.47 Å and in none at 6.27 Å. The real crystal's pattern can be another.", "Spin–orbit coupling is added to the collinear state by second variation. In r²SCAN the spin moments within atomic spheres are Hf ±0.27, Mn ±3.42 μB.", "The easiest direction is b. Spins along a cost 1.21 meV per magnetic atom more, and along c, the hardest, 1.57. The barrier between the first two is K = 4.09 MJ/m³, to within about 0.08 from the k-points and how they are summed.", "In meV per magnetic atom, the energy along a less that along b is made of +1.36 from spin–orbit coupling in second variation with smearing, −0.01 from removing the smearing and −0.14 from the dipolar fields between the atoms (without a sample's shape). Half the change in each element's spin–orbit energy is Hf +1.21, Mn +0.08, In +0.09. That splits what two elements cause together equally between them, and would add up to the first part if second order were exact.", "Orbital moments are means over a site's atoms, projected on orthogonalised (Löwdin) atomic orbitals, in second variation, and positive where parallel to the atom's spin.", "The dipolar part is summed over the spin density of the run without spin–orbit coupling. It leaves out each atom's field on itself, taking an atom to be all the points that lie nearest to it.", "In its projected form, r²SCAN sees the spin density only along the direction that is being tested, so a tilt of the spins away from that direction has no exchange field.", "The finest k-mesh has 2,352 points. The directions' energies are summed on it by tetrahedra, which have no smearing but converge more slowly with the k-mesh. The density, the spin and orbital moments and the elements' shares have a Gaussian smearing of 0.1 eV. The PAW data and the cutoff, of 528 eV, are the defaults of the DFT code.", "The remaining notes are on the crystal's structure and ground state.", "The crystal's relaxation moved far from the starting structure.", "Another structure of this formula, one built by analogy with a form of Hf₂Ni₂In, in space group P4/mbm, lies 62 meV per atom below the crystal."]}, "run_times": {"this_property": ["r²SCAN single point (10 atoms, 294 k-points, spin-polarised): 17 s on 8 vCPUs (Intel Xeon).", "NumPy and SciPy, dipolar sum over the spin density: 3 s on 8 vCPUs (Intel Xeon).", "r²SCAN single point with force-theorem magnetic anisotropy, continued from the converged state (10 atoms, 294 k-points, 2,352-point k-mesh for the non-self-consistent bands, spin-polarised): 4.8 min on 8 vCPUs (Intel Xeon).", "Together these used 41 vCPU-minutes."]}}